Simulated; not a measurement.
{"formula": "MgZrCr", "space_group": "P4/nmm", "property": "relaxed structure and formation energy", "method": {"name": "r²SCAN", "program": "dft", "known_error": "On magnetic metals in our tests, it missed measured formation enthalpies by 0.08 eV per atom and volumes by 2% on average. Its competing phases and elements may have used any of our builds. Put on one zero, their energies agreed within 0.13 meV per atom in nine of ten, but about one magnetic run in fifty ended in another state."}, "notes": ["A learned potential took the relaxation's first steps, and DFT finished it. No distortion of lower symmetry was looked for, except any that an order of spins or orbitals brings, so the crystal may be unstable against one.", "The hull is built from a list of measured and predicted phases of these elements, in the same method. Most of those were relaxed by a learned potential and then loosely by DFT, which in a few left the potential's cell as it was.", "In our tests the cohesive energies of 22 transition metals missed by 0.4 eV per atom on average, and a compound carries its elements' errors in proportion.", "The states at the Fermi level are averaged over about 0.1 eV.", "Our list of phases has no other structure of this formula, so none was compared.", "r²SCAN puts the magnetic metals Cr, Fe and Co too low in energy beside many of their compounds, so one that has been made can seem unstable, most of all where that element is among its competing phases. In our tests, the formation energies of CoSb, Co₂P, Zr₂Co, HfCo₂, FeGe, FeSi and Cr₃Si lay about 0.1 to 0.2 eV per atom above measured ones, but those of Pt's alloys with Cr or Fe (CrPt₃, FePt, FePt₃ and Fe₃Pt) lay about as far below.", "r²SCAN can give a metal moments that are too large, or that the real one lacks, and can choose the wrong order.", "r²SCAN's large moments on Cr made several metals' volumes over 5% too large in our tests."], "values": {"formation_energy_eV_per_atom": 0.061, "energy_above_hull_meV_per_atom": 76, "cohesive_energy_eV_per_atom": 3.57, "band_gap_eV": 0.0, "states_at_fermi_level_per_eV_per_atom": 0.54, "unenhanced_sommerfeld_coefficient_mJ_per_K2_per_mol_of_atoms": 1.28, "density_g_per_cm3": 4.71, "volume_Å3_per_atom": 19.7, "magnetic_order": "antiferromagnetic", "kind_of_order_is_decided_in_this_method": true, "net_moment_μB_per_formula_unit": 0.0, "dimensions_of_bonding": 3, "is_polar": false, "nearest_neighbours_Å": {"Cr–Cr": 2.54, "Zr–Cr": 2.89, "Mg–Mg": 3.04}, "neighbours": {"Mg": "8 Mg (4 at 3.04 and 4 at 3.27 Å) and 4 Zr at 3.35 Å [cuboctahedron]", "Zr": "5 Cr (4 at 2.89 and 1 at 3.29 Å), 4 Zr at 3.04 Å and 4 Mg at 3.35 Å", "Cr": "8 Cr (4 at 2.54 and 4 at 3.04 Å) and 5 Zr (4 at 2.89 and 1 at 3.29 Å)"}, "lowest_mixture_of_other_formulas": [{"formula": "MgZr", "space_group": "P4/nmm", "share_of_atoms": 0.667, "formation_energy_eV_per_atom": -0.023, "structure_is_from": "OQMD"}, {"formula": "Cr", "share_of_atoms": 0.333}], "energy_above_that_mixture_meV_per_atom": 76}, "structure": {"origin_choice": 2, "cell": {"a": 3.035, "c": 12.827}, "sites": [["Mg", "2c", 0.25, 0.25, 0.096], ["Zr", "2c", 0.25, 0.25, 0.7039], ["Cr", "2c", 0.25, 0.25, 0.4471]], "relaxed_in": "r²SCAN", "before_relaxation": {"source": "a calculated one from the Alexandria database", "space_group": "P4/nmm", "origin_choice": 2, "cell": {"a": 2.983, "c": 12.678}, "sites": [["Mg", "2c", 0.25, 0.25, 0.0977], ["Zr", "2c", 0.25, 0.25, 0.6982], ["Cr", "2c", 0.25, 0.25, 0.4522]]}}, "notes_on_the_results": {"notes": ["The formation energy is relative to hcp Mg, ω-Zr (lower in r²SCAN than its usual form) and antiferromagnetic bcc Cr."]}, "run_times": {"relaxation_and_ground_state": ["The learned potential PET-OMat, first guess at the structure, which DFT may not use (6 atoms): 10 s on 4 vCPUs (AMD EPYC).", "r²SCAN single point, 19 runs: from 6 s (6 atoms, 288 k-points, light settings) to 28 s (12 atoms, 128 k-points, spin-polarised, light settings) on 4 vCPUs, summing to 5.5 min.", "r²SCAN single point, 6 runs (spin-polarised): from 8 s (12 atoms, 128 k-points, light settings) to 23 s (24 atoms, 72 k-points, light settings) on 16 vCPUs (AMD EPYC), summing to 96 s.", "r²SCAN relaxation, 3 runs (6 atoms): from 13 s (324 k-points, 5 steps) to 31 s (288 k-points, spin-polarised, 6 steps) on 4 vCPUs (AMD EPYC), summing to 58 s.", "r²SCAN relaxation, 8 runs: from 13 s (6 atoms, 324 k-points, spin-polarised, 6 steps) to 2.2 min (24 atoms, 135 k-points, spin-polarised, 10 steps) on 16 vCPUs, summing to 6.5 min.", "r²SCAN single point with band energies (12 atoms, 392 k-points, bands at 120 k-points, spin-polarised): 14 s on 16 vCPUs (AMD EPYC).", "Together these used 2.7 vCPU-hours."]}}